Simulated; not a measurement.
{"formula": "C13H13ClCuN2O2", "space_group": "P-1", "property": "band gap", "method": {"name": "HSE06, without phonons or spin–orbit coupling", "program": "dft", "known_error": "In our tests on nine magnetic oxides of copper, HSE06's gap was always wider than the measured one, by 1.4 eV on average."}, "notes": ["Coordinates of k are in the reciprocal axes of the conventional cell.", "The remaining notes are on the crystal's structure and ground state.", "r²SCAN binds monovalent Cu in oxides too weakly against divalent Cu and the metal, by about 0.1 eV for each Cu atom in our test against measurement. So it makes Cu₂O unstable against CuO and Cu, though the real one is stable. r²SCAN binds monovalent Cu in halides too weakly against divalent Cu and the metal, by 0.3 to 0.5 eV for each Cu atom in our tests against measurement. So it makes the real CuCl, CuBr and CuI unstable, and halides with less Cu too stable.", "r²SCAN+rVV10 can choose the wrong magnetic order, or give one to a crystal that really has none."], "caution": "The crystal's structure or ground state is in some doubt; see the notes after the results.", "structure": {"cell": {"a": 6.734, "b": 9.023, "c": 10.279, "alpha": 99.89, "beta": 98.43, "gamma": 92.45}, "sites": [["N", "2i", 0.1505, 0.346, 0.239], ["N", "2i", 0.2233, 0.4245, 0.0211], ["H", "2i", 0.0554, 0.1457, 0.47], ["H", "2i", 0.0981, 0.4085, 0.4318], ["H", "2i", 0.095, 0.9313, 0.2846], ["H", "2i", 0.1653, -0.0063, 0.0684], ["H", "2i", 0.2273, 0.1989, 0.9278], ["H", "2i", 0.262, -0.0152, 0.6107], ["H", "2i", 0.2872, 0.3233, 0.7631], ["H", "2i", 0.354, 0.8798, 0.9193], ["H", "2i", 0.3763, 0.4962, 0.6123], ["H", "2i", 0.4027, 0.1554, 0.6058], ["H", "2i", 0.4043, 0.7714, 0.6921], ["H", "2i", 0.4533, 0.8499, 0.1761], ["H", "2i", 0.5255, 0.9873, 0.6143], ["Cu", "2i", 0.2058, 0.5491, 0.1919], ["C", "2i", 0.088, 0.1652, 0.3741], ["C", "2i", 0.111, 0.3134, 0.3541], ["C", "2i", 0.1072, 0.0479, 0.2711], ["C", "2i", 0.1468, 0.0821, 0.1503], ["C", "2i", 0.1658, 0.2322, 0.1366], ["C", "2i", 0.2072, 0.2805, 0.0154], ["C", "2i", 0.2671, 0.5054, 0.9251], ["C", "2i", 0.285, 0.6636, 0.9733], ["C", "2i", 0.3004, 0.4445, 0.796], ["C", "2i", 0.3364, 0.7586, 0.8865], ["C", "2i", 0.3501, 0.5408, 0.7126], ["C", "2i", 0.3659, 0.697, 0.7583], ["C", "2i", 0.4033, 0.0523, 0.6486], ["O", "2i", 0.2551, 0.7153, 0.0964], ["O", "2i", 0.4241, 0.0837, 0.7901], ["Cl", "2i", 0.2011, 0.6898, 0.3882]], "relaxed_in": "r²SCAN+rVV10", "starting_structure": "a measured one from the Crystallography Open Database"}, "values": {"band_gap_eV": 2.35, "gap_type": "indirect, but nearly direct", "valence_top_at": "Γ", "conduction_bottom_at": "zone-boundary point k = (0.5, 0, −0.5)", "least_direct_gap_eV": 2.37, "least_direct_gap_at": "zone-boundary point k = (0.5, 0, −0.5)", "sizes_of_the_largest_moments_within_atomic_spheres_μB": {"Cu": 0.7}}, "ground_state": {"method": "r²SCAN+rVV10", "program": "dft", "energy_above_hull_meV_per_atom": 229, "band_gap_eV": 1.48, "magnetic_order": "antiferromagnetic", "kind_of_order_is_decided_in_this_method": false}, "notes_on_the_results": {"notes": ["The remaining notes are on the crystal's structure and ground state.", "Its volume ends 7% smaller than in the measured structure from which it began. The calculation leaves out thermal and zero-point expansion.", "The magnetic order is undecided, since the lowest states are too close to rank with confidence."]}, "run_times": {"this_property": ["HSE06 single point with band energies (64 atoms, 12 k-points, bands at 8 k-points, spin-polarised): 96 s on 32 vCPUs (Intel Xeon)."]}}